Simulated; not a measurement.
{"formula": "La5Mg4Sn", "space_group": "P4/mmm", "property": "plasma frequency and Fermi velocity", "method": {"name": "r²SCAN", "program": "The DFT code and BoltzTraP2 26.3.1", "known_error": "In our tests on 28 metals, its plasma frequencies missed the measured ones by 13% in the median and were mostly too high, most of all in the magnets Fe and FeSn, at 1.7 and 2.6 times the measured."}, "notes": ["BoltzTraP2 interpolated the bands from 1143 irreducible k-points. The sums over the Fermi surface are at 300 K, without spin–orbit coupling. The plasma frequency is Drude's, unscreened. All electrons are taken to have one mean free path λ, which isn't calculated. Correlations that make electrons heavier are left out.", "These are the figures of the magnetic order that is given, and can change much with that order."], "caution": "The crystal's structure or ground state is in some doubt; see the notes after the results.", "values": {"plasma_frequency_eV": 2.29, "rms_fermi_velocity_1e5_m_per_s": 2.85, "resistivity_times_mean_free_path_1e-16_ohm_m2": 30.0, "lowest_plasma_frequency_eV": 0.96, "highest_plasma_frequency_eV": 2.71, "resistivity_times_mean_free_path_along_best_axis_1e-16_ohm_m2": 21.5, "resistivity_times_mean_free_path_along_worst_axis_1e-16_ohm_m2": 146, "spin_polarisation_of_current_percent": -3}, "structure": {"cell": {"a": 4.012, "c": 19.579}, "sites": [["La", "1a", 0, 0, 0], ["La", "2g", 0, 0, 0.2034], ["La", "2g", 0, 0, 0.4042], ["Mg", "2h", 0.5, 0.5, 0.1018], ["Mg", "2h", 0.5, 0.5, 0.2998], ["Sn", "1d", 0.5, 0.5, 0.5]], "relaxed_in": "r²SCAN", "starting_structure": "a calculated one from the Alexandria database"}, "ground_state": {"method": "r²SCAN", "program": "dft", "energy_above_hull_meV_per_atom": 58, "magnetic_order": "ferrimagnetic", "kind_of_order_is_decided_in_this_method": false}, "notes_on_the_results": {"notes": ["The plasma frequency is 2.71 eV in the ab plane and 0.96 along c, with a root mean square of 2.29.", "The resistivity times λ is 21.5 × 10⁻¹⁶ Ω m² in the ab plane and 146 along c, with a harmonic mean of 30.0.", "The mean plasma frequency is 1.59 eV for the majority spin and 1.64 eV for the minority spin, which add in squares. In these sums the two spins have 0.40 and 0.38 states per eV and atom, with root-mean-square velocities of 2.78 and 2.92 × 10⁵ m/s. With one relaxation time, the current's spin polarisation is 3%, in favour of the minority spin.", "The remaining notes are on the crystal's structure and ground state.", "Started from a learned potential's guess instead, DFT relaxes the crystal into another form, with space group P4/mmm and 31.53 Å³ per atom, which is 5 meV per atom lower.", "The magnetic order is undecided, since the lowest states are too close to rank with confidence. DFT often gives a metal weak moments that the real one lacks, so this one's may not be real."]}, "run_times": {"this_property": ["r²SCAN single point with band energies, 10 runs (10 atoms, 288 k-points, spin-polarised): from 22 s (bands at 40 k-points) to 88 s (bands at 320 k-points) on 16 vCPUs (AMD EPYC), summing to 8.6 min.", "BoltzTraP2, band interpolation and Boltzmann transport, 5 runs (10 atoms, 20 bands): from 6 s (40 irreducible k-points) to 22 s (1,143 irreducible k-points) on 4 vCPUs (AMD EPYC), summing to 50 s.", "Together these used 2.3 vCPU-hours."]}}